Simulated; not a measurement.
{"formula": "ZnSnSbAs", "space_group": "R3m", "property": "electronic permittivity and Born charges", "method": {"name": "HSE06 perturbation theory, with the ions held, on the structure from r²SCAN+rVV10", "program": "dft", "known_error": "In our tests of HSE06 on 19 crystals without moments, the electronic permittivity was typically 2% from the measured one, and at worst 35% too low."}, "notes": ["The structure's stability wasn't tested in HSE06.", "The remaining notes are on the crystal's structure and ground state.", "With spin–orbit coupling a gap in r²SCAN+rVV10 is usually too narrow, so it needn't be nearer the real one than the gap without."], "caution": "Some of these results are doubtful; see the notes after them.", "values": {"electronic_permittivity": null, "refractive_index": null, "principal_refractive_indices": null, "birefringence": null, "reflectance_below_the_gap": null, "electronic_polarisability_Å3_per_formula_unit": null, "electronic_permittivity_tensor": null, "born_charges_e": null}, "structure": {"cell": {"a": 4.262, "c": 21.247}, "sites": [["Zn", "3a", 0, 0, 0], ["Sn", "3a", 0, 0, 0.4716], ["Sb", "3a", 0, 0, 0.8685], ["As", "3a", 0, 0, 0.3502]], "relaxed_in": "r²SCAN+rVV10", "starting_structure": "a calculated one from the Alexandria database"}, "ground_state": {"method": "r²SCAN+rVV10", "program": "dft", "energy_above_hull_meV_per_atom": 40, "magnetic_order": "none"}, "notes_on_the_results": {"notes": ["The numbers that follow are only as calculated, and are too unsure to count as results. The response to a field didn't converge with the k-points of our usual mesh, nor with those of a finer one.", "Electronic permittivity ε∞, with the ions held: 12.82 in the plane of a and b and 13.06 along c, with a mean of 12.90. Well below the gap and above the vibrations, the mean gives a refractive index of 3.592, and the birefringence is 0.033, with the higher index for a field along c.", "Born charges in e, as means over directions: Zn +2.01, Sn +1.75 (principal values +1.34, +1.96 and +1.96), Sb −1.50, As −2.26.", "Where the gap without exact exchange is narrow or closed, as it is here, HSE06's electronic permittivity can be far off.", "Spin–orbit coupling closes the gap in r²SCAN+rVV10, so these values, which leave it out, may be far off.", "The remaining notes are on the crystal's structure and ground state.", "In r²SCAN+rVV10, a gap as narrow as this crystal's is often half the real one, or less."]}, "run_times": {"this_property": ["HSE06 single point (4 atoms, 75 k-points): 21 s on 16 vCPUs (Intel Xeon).", "HSE06 DFPT permittivity and Born charges with their ground state, 2 runs (4 atoms): 3.1 min (75 k-points) and 8.2 min (256 k-points) on 16 vCPUs (Intel Xeon).", "Together these used 3.1 vCPU-hours."]}}